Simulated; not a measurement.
{"formula": "PdPS", "space_group": "Pbcn", "property": "Seebeck coefficient against doping and temperature", "of": {"carriers": "electrons"}, "method": {"name": "Boltzmann equation at a constant relaxation time, on HSE06's bands with spin–orbit coupling, as our own script fitted them to its levels and r²SCAN's", "program": "The DFT code and BoltzTraP2 26.3.1", "known_error": "In our only tests with gaps over 1 eV in r²SCAN, on three oxides and TiCoSb, whose gaps reach 2.2 eV, it fell short of all 14 measured coefficients, typically by a third. Our checks add no k-points between the lines that a note describes, so a value can occasionally be off by several times what they show, above all where many bands cross near an edge, as in a supercell."}, "notes": ["Each mass is that of one parabolic band with as many electrons and the same conductivity or Seebeck coefficient.", "While one sign of carrier conducts, the coefficient depends on how the relaxation time changes with energy, and not on its length. The second set of values has scattering in proportion to the density of states, which in doped crystals missed measurements by more, nearly always falling short, and sometimes had the wrong sign.", "The highest power factor is sought among the dopings of 10¹⁷ to 10²¹ per cm³ that give the coefficient the carriers' own sign, and leave the Fermi level within 0.5 eV of the gap.", "Doping only moves the Fermi level in the static crystal's bands, which is crude at 10²¹ per cm³. Phonon drag and polarons are left out, and whether the crystal can be so doped or so heated isn't calculated."], "caution": "Some of these results are doubtful; see the notes after them.", "values": {"net_doping_per_cm3": [1e+18, 1e+19, 1e+20, 1e+21], "seebeck_coefficient_microvolt_per_K": {"300 K": [-610, -412, -219, -50], "600 K": [-682, -483, -286, -101], "900 K": [-726, -527, -330, -143]}, "seebeck_coefficient_with_scattering_by_density_of_states_microvolt_per_K": {"300 K": [-577, -380, -198, -31], "600 K": [-655, -457, -261, -60], "900 K": [-687, -489, -291, -91]}, "seebeck_coefficient_by_axis_microvolt_per_K": {"a": {"300 K": [-553, -355, -160, null], "600 K": [-634, -436, -243, null], "900 K": [-715, -518, -325, -180]}, "b": {"300 K": [-626, -428, -233, -51], "600 K": [-690, -492, -294, -106], "900 K": [-734, -535, -338, -151]}, "c": {"300 K": [-607, -410, -217, -50], "600 K": [-679, -481, -284, -97], "900 K": [-721, -523, -325, -137]}}, "conductivity_over_relaxation_time_1e18_per_ohm_m_s": {"300 K": [0.034, 0.34, 3.3, 32], "600 K": [0.032, 0.32, 3.2, 29], "900 K": [0.029, 0.29, 2.9, 26]}, "conductivity_over_relaxation_time_by_axis_1e18_per_ohm_m_s": {"a": {"300 K": [0.0057, 0.057, 0.48, null], "600 K": [0.0034, 0.034, 0.32, null], "900 K": [0.0027, 0.027, 0.26, 2.2]}, "b": {"300 K": [0.032, 0.32, 3.3, 35], "600 K": [0.033, 0.33, 3.3, 32], "900 K": [0.032, 0.32, 3.1, 29]}, "c": {"300 K": [0.063, 0.63, 6.2, 59], "600 K": [0.059, 0.59, 5.9, 53], "900 K": [0.053, 0.53, 5.3, 47]}}, "undoped_seebeck_coefficient_microvolt_per_K": {"900 K": -440}, "undoped_seebeck_coefficient_with_scattering_by_density_of_states_microvolt_per_K": {"900 K": -785}, "undoped_seebeck_coefficient_by_axis_microvolt_per_K": {"a": {"900 K": 944}, "b": {"900 K": -675}, "c": {"900 K": -844}}, "undoped_conductivity_over_relaxation_time_1e18_per_ohm_m_s": {"900 K": 0.00035}, "undoped_conductivity_over_relaxation_time_by_axis_1e18_per_ohm_m_s": {"a": {"900 K": 0.0002}, "b": {"900 K": 0.00033}, "c": {"900 K": 0.00051}}, "undoped_carriers_of_each_sign_per_cm3": {"900 K": 8400000000000000.0}, "fermi_level_above_the_conduction_band_bottom_eV": {"300 K": [-0.12, -0.06, 0.01, 0.15], "600 K": [-0.29, -0.17, -0.04, 0.14], "900 K": [-0.48, -0.3, -0.12, 0.11]}, "conductivity_mass_in_electron_masses": {"300 K": [0.84, 0.84, 0.85, 0.88], "600 K": [0.88, 0.88, 0.89, 0.97], "900 K": [0.97, 0.97, 0.98, 1.1]}, "seebeck_mass_in_electron_masses": {"300 K": [2.5, 2.5, 2.4, 1.7], "600 K": [2.1, 2.1, 2.1, 1.8], "900 K": [2.0, 2.0, 2.0, 1.9]}, "highest_power_factor_over_relaxation_time_1e10_W_per_m_K2_s": {"300 K": 18, "600 K": 36, "900 K": 54}, "doping_at_that_power_factor_per_cm3": {"300 K": 2e+20, "600 K": 4e+20, "900 K": 7e+20}, "seebeck_coefficient_at_that_power_factor_microvolt_per_K": {"300 K": -153, "600 K": -167, "900 K": -166}, "gap_of_these_bands_eV": 1.8}, "structure": {"cell": {"a": 13.397, "b": 5.686, "c": 5.705}, "sites": [["Pd", "8d", 0.1128, 0.2468, 0.1588], ["P", "8d", 0.0815, 0.1305, 0.7811], ["S", "8d", 0.1525, 0.364, 0.5455]], "relaxed_in": "r²SCAN+rVV10", "starting_structure": "a calculated one from the Materials Project"}, "ground_state": {"method": "r²SCAN+rVV10", "program": "dft", "energy_above_hull_meV_per_atom": 0, "magnetic_order": "none"}, "notes_on_the_results": {"notes": ["The bands are r²SCAN's, corrected by a fit to HSE06's own levels at 47 k-points. Near the edges the fit misses a point that is left out of it by about 9 meV, on average.", "The bands have a gap of 1.80 eV, against a gap of 1.04 eV in r²SCAN with spin–orbit coupling.", "The sums count the calculated bands' states within 1.2 eV of the band edges, with BoltzTraP2's limit on the Fermi function's argument (fd._FD_XMAX) set to 60. For the second set, our script finds the mean squared velocity at each energy in bins of 0.005 meV, on up to eight randomly shifted k-meshes.", "BoltzTraP2 interpolated the bands from 1,579 k-points that symmetry leaves distinct, and misses further points near the edges by about 1 meV. The crystal's lattice planes lie up to 13.4 Å apart, so each k-point near a band edge was put on a line of 16 across the zone, at right angles to those planes. As a check, the sums were repeated with lines of half as many, and with a Fourier series that is smoother from one line to the next, each time with other random shifts. That changes the given tables of Seebeck coefficients and conductivities by 5% or less, with a coefficient's size taken as at least 86 μV/K and at most 500. Any that it changes by over 5%, or doesn't give, is null, as is an axis's coefficient wherever its conductivity is. So is any mass or power factor that rests on one, or itself changes by over 10%, or whose best doping isn't settled.", "The undoped values hang on the gap, and the coefficient above all on the assumption that electrons and holes have the same relaxation time. At 900 K they hold only for a perfect crystal, since a real one's defects can outnumber so few carriers. At 300 and 600 K so few carriers cross the gap that they aren't given.", "The values without an axis are for grains of all orientations side by side. It can conduct under 5% as well along a as it does at best, so the coefficient there is of little use.", "The remaining notes are on the crystal's structure and ground state.", "Learned potentials relaxed some other structures of this formula and put them higher, and DFT didn't calculate them, so one may still be lower.", "At its size, the gap in r²SCAN+rVV10 is typically 20 to 40% too narrow, by our tests, and can be under half the real one."]}, "run_times": {"this_property": ["r²SCAN single point (24 atoms, 24 k-points): 19 s on 4 vCPUs (Intel Xeon 6975P-C).", "r²SCAN single point (24 atoms, 100 k-points): 8 s on 16 vCPUs (AMD EPYC).", "r²SCAN single point with band energies (24 atoms, 24 k-points, bands at 73 k-points): 24 s on 16 vCPUs (Intel Xeon).", "r²SCAN single point with band energies, 3 runs (24 atoms, 24 k-points): from 17 s (bands at 31 k-points) to 67 s (bands at 41 k-points) on 4 vCPUs, summing to 1.9 min.", "r²SCAN+SOC single point with band energies, 12 runs (24 atoms, 24 k-points): from 18 s (bands at 5 k-points) to 65 s (bands at 53 k-points) on 16 vCPUs (AMD EPYC), summing to 8.9 min.", "Gaussian-process model of a hybrid's correction to the bands, 4 runs: 2 to 5 s each on 4 vCPUs (AMD EPYC), summing to 15 s.", "HSE06+SOC single point with band energies, 6 runs (24 atoms, 8 k-points, light settings): from 69 s (bands at 6 k-points) to 2.0 min (bands at 9 k-points) on 32 vCPUs (AMD EPYC), summing to 8.9 min.", "r²SCAN+SOC single point with band energies, 17 runs (24 atoms, 24 k-points): from 64 s (bands at 67 k-points) to 3.9 min (bands at 68 k-points) on 16 vCPUs (Intel Xeon), summing to 37 min.", "BoltzTraP2, band interpolation and Boltzmann transport, 3 runs (24 atoms, 20 bands): from 43 s (847 irreducible k-points) to 67 s (1,579 irreducible k-points) on 4 vCPUs (Intel Xeon), summing to 2.6 min.", "Together these used 18 vCPU-hours."]}}